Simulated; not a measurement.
{"formula": "SrZn2F6", "space_group": "C2/m", "property": "infrared spectrum", "method": {"name": "r²SCAN, from the harmonic vibrations at Γ and the Born charges", "program": "dft", "known_error": "In our tests of r²SCAN on 200 measured infrared and Raman lines of 41 crystals, half of the frequencies were within 1.6% and nine in ten within 7%, soft ones worst, but no intensity was compared with a measurement."}, "notes": ["By symmetry, the optical modes are 8Ag + 4Bg, seen in Raman spectra alone; and 4Au + 8Bu, seen in infrared spectra alone.", "Only a few kinds of bond are examined in naming a mode's motion, so it may also stretch others.", "The lines are at their harmonic, transverse frequencies. Stability away from Γ wasn't calculated. Intensities are areas, averaged over directions and for a mole of the formula as it's written. A relative one has the largest as 100, and is null where symmetry forbids the line. Brackets give the direction of the field that is absorbed. Only the main shares of the kinetic energy are given.", "The remaining notes are on the crystal's structure and ground state.", "The gap of a halide in r²SCAN is typically 25 to 35% too narrow, by our tests."], "caution": "Some of these results are doubtful; see the notes after them.", "values": {"infrared_active_lines": 12, "strongest_line_cm-1": 270, "its_intensity_km_per_mol": 421, "total_intensity_km_per_mol": 1910, "highest_polar_longitudinal_frequency_cm-1": 487, "lines": [{"frequency_cm-1": 76, "symmetry": "Bu (⊥ b)", "relative_intensity": 19, "raman_active": false, "kinetic_energy": "F 49%, Sr 41%"}, {"frequency_cm-1": 97, "symmetry": "Au (∥ b)", "relative_intensity": 0, "raman_active": false, "kinetic_energy": "Sr 54%, Zn 24%, F 22%"}, {"frequency_cm-1": 100, "symmetry": "Bg", "relative_intensity": null, "raman_active": true, "kinetic_energy": "F 94%"}, {"frequency_cm-1": 109, "symmetry": "Ag", "relative_intensity": null, "raman_active": true, "kinetic_energy": "F 60%, Zn 40%"}, {"frequency_cm-1": 131, "symmetry": "Bg", "relative_intensity": null, "raman_active": true, "kinetic_energy": "Zn 88%"}, {"frequency_cm-1": 151, "symmetry": "Au (∥ b)", "relative_intensity": 24, "raman_active": false, "kinetic_energy": "F 77%, Zn 23%"}, {"frequency_cm-1": 153, "symmetry": "Bu (⊥ b)", "relative_intensity": 11, "raman_active": false, "kinetic_energy": "Sr 59%, F 25%, Zn 16%"}, {"frequency_cm-1": 155, "symmetry": "Ag", "relative_intensity": null, "raman_active": true, "kinetic_energy": "F 90%"}, {"frequency_cm-1": 168, "symmetry": "Bu (⊥ b)", "relative_intensity": 35, "raman_active": false, "kinetic_energy": "F 76%, Sr 19%"}, {"frequency_cm-1": 207, "symmetry": "Ag", "relative_intensity": null, "raman_active": true, "kinetic_energy": "F 57%, Zn 43%"}, {"frequency_cm-1": 231, "symmetry": "Bu (⊥ b)", "relative_intensity": 38, "raman_active": false, "kinetic_energy": "F 75%, Zn 23%", "motion": "stretches Zn–F"}, {"frequency_cm-1": 232, "symmetry": "Ag", "relative_intensity": null, "raman_active": true, "kinetic_energy": "Zn 80%, F 20%"}, {"frequency_cm-1": 245, "symmetry": "Bu (⊥ b)", "relative_intensity": 0, "raman_active": false, "kinetic_energy": "F 55%, Sr 23%, Zn 21%"}, {"frequency_cm-1": 254, "symmetry": "Ag", "relative_intensity": null, "raman_active": true, "kinetic_energy": "F 93%", "motion": "stretches Zn–F"}, {"frequency_cm-1": 270, "symmetry": "Au (∥ b)", "relative_intensity": 100, "raman_active": false, "kinetic_energy": "F 77%, Sr 19%"}, {"frequency_cm-1": 270, "symmetry": "Bg", "relative_intensity": null, "raman_active": true, "kinetic_energy": "F 98%"}, {"frequency_cm-1": 338, "symmetry": "Ag", "relative_intensity": null, "raman_active": true, "kinetic_energy": "F 99%", "motion": "stretches Zn–F"}, {"frequency_cm-1": 340, "symmetry": "Bu (⊥ b)", "relative_intensity": 88, "raman_active": false, "kinetic_energy": "F 76%, Zn 23%", "motion": "stretches Zn–F"}, {"frequency_cm-1": 358, "symmetry": "Au (∥ b)", "relative_intensity": 36, "raman_active": false, "kinetic_energy": "F 90%", "motion": "stretches Zn–F"}, {"frequency_cm-1": 376, "symmetry": "Bu (⊥ b)", "relative_intensity": 87, "raman_active": false, "kinetic_energy": "F 78%, Zn 22%", "motion": "stretches Zn–F"}, {"frequency_cm-1": 415, "symmetry": "Bu (⊥ b)", "relative_intensity": 13, "raman_active": false, "kinetic_energy": "F 98%", "motion": "stretches Zn–F"}, {"frequency_cm-1": 429, "symmetry": "Bg", "relative_intensity": null, "raman_active": true, "kinetic_energy": "F 96%", "motion": "stretches Zn–F"}, {"frequency_cm-1": 430, "symmetry": "Ag", "relative_intensity": null, "raman_active": true, "kinetic_energy": "F 85%", "motion": "stretches Zn–F"}, {"frequency_cm-1": 468, "symmetry": "Ag", "relative_intensity": null, "raman_active": true, "kinetic_energy": "F 96%", "motion": "stretches Zn–F"}]}, "structure": {"cell": {"a": 10.188, "b": 4.01, "c": 7.389, "beta": 119.24}, "sites": [["Sr", "2a", 0, 0, 0], ["Zn", "4i", 0.1731, 0, 0.5931], ["F", "4i", 0.0175, 0, 0.6844], ["F", "4i", 0.2855, 0, 0.4154], ["F", "4i", 0.3422, 0, 0.877]], "relaxed_in": "r²SCAN", "starting_structure": "a calculated one from the Alexandria database"}, "ground_state": {"method": "r²SCAN", "program": "dft", "energy_above_hull_meV_per_atom": 28, "magnetic_order": "none"}, "notes_on_the_results": {"notes": ["The second strongest line, at 340 cm⁻¹, is 88% as strong as the strongest, so a small error could make them change places.", "The Born charges, as means over directions and each element's atoms, are 2.43 for Sr, 2.19 for Zn and −1.13 for F. A line's dipole needn't follow from the mean Born charges, since their principal values run from −1.59 to −0.66 for F.", "The remaining notes are on the crystal's structure and ground state.", "Another structure of this formula, one from Alexandria in space group P-31m, lies 16 meV per atom below the crystal."]}, "run_times": {"this_property": ["r²SCAN DFPT Γ-point phonons, permittivity and Born charges with their ground state (9 atoms, 72 k-points, further k-points of its own for the field's response): 21 s on 16 vCPUs (Intel Xeon)."]}}